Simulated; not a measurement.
{"title": "CF₃• taking H from (*O)₃Si(CH₃), on α-cristobalite SiO₂(101) with 4.9 single silanols per nm²", "sort": "abstraction by a radical", "process": "chemical etching, by neutral molecules or atoms in a vacuum, with no ions, light or solvent", "equation": "(*O)₃Si(CH₃) + CF₃(g) → (*O)₃Si(CH₂•) + CHF₃(g)", "notation": "A star marks an atom that is bound to the rest of the solid, a dot a dangling bond, and (g) one molecule or atom in the gas.", "surface": "α-cristobalite SiO₂(101) with 4.9 single silanols per nm². On the reacting Si atom, CH₃ took the place of OH.", "molecules": ["CF₃, trifluoromethyl radical"], "series": [{"series": "A radical takes an atom from the surface (the surface: α-cristobalite SiO₂(101) with 4.9 single silanols per nm²; the site: 1; the bond: to CH₃; the atom's end groups: (CH₃); the atom's bonds to the solid: 3)", "what_changes": "the etchant", "here": "CF₃"}], "method": {"slab": "The slab was cut from the bulk crystal, with two sheets of tetrahedra. Its lowest layers are held at the bulk's places, and their cut bonds are capped with H. Its top was annealed with the learned potential PET-MAD-S 1.6, and r²SCAN+rVV10 then chose among several forms. For this record DFT relaxed all but the 40 held atoms of the slab's 114 (Si₃₂CH₁₈O₆₃), in a periodic cell of 12.86 by 12.86 Å at 99° (1.63 nm²) that is 25 Å high. The cell's sides and the held atoms' places were set beforehand, with our DFT code, another plane-wave PAW code.", "dft": "Plane-wave PAW DFT in VASP 6.6.1, with a cutoff of 500 eV, the Γ point alone, Gaussian smearing of 0.01 eV and a dipole correction. Each gas is one molecule in a box, at the same cutoff. The PAW datasets are VASP's C_GW_new, F_GW_new, H_GW, O_GW_new and Si, whose projectors are applied in real space on slabs. Structures were converged on r²SCAN+rVV10's own forces, to 0.03 eV/Å unless a doubt says otherwise, by our optimiser, in which a learned potential only chooses the next point. Each energy is then a single point from a fresh start, with its total moment held at a whole number. Where a closed shell on a slab had orbitals that polarise easily, or a narrow gap, a start with opposed moments was tried too, and a triplet if that won, if the gap was narrow or, in r²SCAN+rVV10, if one atom had filled and empty levels close together. A molecule with a small gap was tried at other total moments. Other methods began from r²SCAN+rVV10's moments, and on a slab kept an open shell's total. The lowest state is given, and that search can miss a lower one. The values in HSE06-D3(BJ), rev-vdW-DF2 and RPBE are such single points on r²SCAN+rVV10's structures, and not those methods' own minima or saddles. RPBE has no dispersion term, so can put a state that dispersion binds, as it does a large adsorbed molecule, far too high. Short launches in RPBE start each run, seed its spins, and print the charges of r²SCAN+rVV10's orbitals, which they then hold still. Their energies and forces, of which VASP can warn, aren't used. HSE06's exact exchange is on VASP's coarser grid (PRECFOCK = Fast), which by an estimate puts about 1% of such cases off by 0.02 to 0.05 eV, or over 10% of a small value.", "search": "Paths were searched with the potential PET-MAD (PET-MAD-S 1.6, learned from r²SCAN without spin), with D3(BJ) added. From 3 choices of reacting atoms it relaxed 178 poses with the bonds half made, tried to climb from 26 of them to saddles, and drove the bonds from 16 other starts, and found 22 paths, repeats included. 2 of the lowest paths were then tried in DFT. The record gives one that runs downhill from the gas if there is one, and otherwise the lowest, preferring those without side reactions. Each saddle has a negative curvature in DFT, and was followed down on both sides. A lower path, or another reaction altogether, may exist. Any barrier between the gas and the path's start wasn't searched for in DFT. Beside those counts, a second search from 38 new starts, with another learned potential, offered DFT one further path. The lowest product was also sought by a second search, from new starts.", "clusters": "A value “on a cluster” is the slab's in HSE06-D3(BJ), plus the named method's less HSE06-D3(BJ)'s on C2H6F3Si, which is cut from each structure around the reacting atoms, with H on its 3 cut bonds. A gas is its own cluster. Those runs are PySCF's, all-electron and scalar-relativistic (X2C), with density fitting and no counterpoise correction. The functionals are in x2c-TZVPPall with added diffuse functions, and the VV10 and rVV10 terms are evaluated on densities that were converged without them. CCSD(T) is on restricted Hartree–Fock orbitals in x2c-TZVPPall, with a frozen core, and without the empty natural orbitals that MP2 and HSE06 hardly fill. MP2 adds those orbitals and the step to x2c-QZVPPall with diffuse functions, without extrapolating. Whatever the cluster leaves out, such as most of a molecule's binding by dispersion, stays the hybrid's. As a test of the cut, the change from r²SCAN+rVV10 to HSE06-D3(BJ) in the barrier differs by 0.04 eV between cluster and slab, or 7% of that value. In six steps of deposition, ωB97M-V's values on a cluster lay a mean 0.07 eV (6%) from its values on the whole slab in our DFT code, mostly binding more, and 0.19 eV (25%) for one adsorption.", "zero_point_terms": "They are harmonic, from the vibrations of 9 atoms at and around the reacting bonds, with all the others held. DFT's are from central differences of 0.03 Å, which soften the turning of an X–H, so that a free H₂'s or HF's reads up to about 200i cm⁻¹. "}, "known_errors": ["For five abstractions of H from silanes and germane by H or Br atoms in the gas, whose measured activation energies are 0.03 to 0.22 eV, r²SCAN+rVV10 and HSE06-D3(BJ) gave no barrier, and CCSD(T) on r²SCAN+rVV10's paths was 67% too low, so all missed our mark. These checks, and any counts of repeated searches, are from calculations in our DFT code, another code. The quickest 26 of 28 steps that were searched afresh in both codes had the same sort of outcome, though in one a search found only a part of the path. Their r²SCAN+rVV10 barriers and other energies differed by a mean 0.018 eV (under 2%), and by at most 0.05 eV but for two reaction energies (0.13 and 0.28 eV), whose searches probably found different products. The other 2 weren't compared.", "In a random 44 steps with a whole barrier, a harder search from another seed moved that by a mean 0.04 eV (3%), and lowered no highest saddle by over 0.05 eV, but in two it found only a barrier 0.3 or 0.5 eV (5 or 48%) higher. Of eight with a partial or stray path, it lowered one by 1.05 eV (75% of those barriers' mean). Of 11 with no barrier, it gave a saddle in one. ", "Energies are electronic ones, extrapolated to no smearing, with no zero-point, thermal or entropy terms and no spin–orbit coupling. They hold for this slab and coverage, and the slab's size wasn't varied for this case."], "doubts": ["Semilocal DFT spreads an unpaired electron too widely, which usually lowers a radical's barriers, and can remove them.", "Some of these results are doubtful; see the notes after them."], "reacting_bonds": {"mechanism_searched": "The radical takes H from C, and leaves with it.", "site_and_mechanism": "directly", "bonds_to_form": ["C115–H114"], "bonds_to_break": ["C111–H114"]}, "outcome": "One saddle was found on the path.", "values": [{"quantity": "barrier", "definition": "The energy of the saddle less that of the path's start.", "eV": {"r²SCAN+rVV10": 0.54, "CCSD(T) on a cluster": 0.68, "HSE06-D3(BJ)": 0.57, "rev-vdW-DF2": 0.43, "RPBE": 0.46, "ωB97M-V on a cluster": 0.65}, "agreement": "The slab's 3 methods with dispersion span 0.14 eV, or 26% of r²SCAN+rVV10's value.", "zero_point_term_to_add_eV": {"r²SCAN+rVV10": -0.13}}, {"quantity": "saddle's energy from the gas", "definition": "The energy of the saddle less that of the reactants apart. It's negative where the saddle lies below the gas's level.", "eV": {"r²SCAN+rVV10": 0.26, "CCSD(T) on a cluster": 0.48, "HSE06-D3(BJ)": 0.37, "rev-vdW-DF2": 0.21, "RPBE": 0.62, "ωB97M-V on a cluster": 0.46}, "agreement": "The slab's 3 methods with dispersion agree on the sign, and span 0.16 eV, or 62% of r²SCAN+rVV10's value. RPBE, without dispersion, has the same sign as r²SCAN+rVV10.", "zero_point_term_to_add_eV": {"r²SCAN+rVV10": -0.11}}, {"quantity": "reverse barrier", "definition": "The energy of the saddle less that of the path's end.", "eV": {"r²SCAN+rVV10": 0.65, "CCSD(T) on a cluster": 0.93, "HSE06-D3(BJ)": 0.7, "rev-vdW-DF2": 0.52, "RPBE": 0.55, "ωB97M-V on a cluster": 0.87}, "agreement": "The slab's 3 methods with dispersion span 0.18 eV, or 28% of r²SCAN+rVV10's value.", "zero_point_term_to_add_eV": {"r²SCAN+rVV10": -0.13}}, {"quantity": "largest rise", "definition": "Each method's own largest rise from one state to a later one, between the reactants and the products, among the states that it calculated. In r²SCAN+rVV10 it's from the path's start to the saddle.", "eV": {"r²SCAN+rVV10": 0.54, "CCSD(T) on a cluster": 0.68, "HSE06-D3(BJ)": 0.57, "rev-vdW-DF2": 0.43, "RPBE": 0.62, "ωB97M-V on a cluster": 0.65}, "agreement": "The slab's 3 methods with dispersion span 0.14 eV, or 26% of r²SCAN+rVV10's value.", "zero_point_term_to_add_eV": {"r²SCAN+rVV10": -0.13}}, {"quantity": "adsorption energy", "definition": "The energy of the path's start less that of the reactants apart. It's negative where the gas binds, before it reacts. Only places near the reacting sites were searched.", "eV": {"r²SCAN+rVV10": -0.28, "CCSD(T) on a cluster": -0.19, "HSE06-D3(BJ)": -0.2, "rev-vdW-DF2": -0.21, "RPBE": 0.16, "ωB97M-V on a cluster": -0.2}, "agreement": "The slab's 3 methods with dispersion agree on the sign, and span 0.08 eV, or 29% of r²SCAN+rVV10's value. RPBE, without dispersion, has the opposite sign to r²SCAN+rVV10.", "zero_point_term_to_add_eV": {"r²SCAN+rVV10": 0.01}}, {"quantity": "reaction energy", "definition": "The energy of the products apart less that of the reactants apart. It's negative where the step releases energy. The surface after was relaxed from this path's end, and may not be in its lowest form.", "eV": {"r²SCAN+rVV10": -0.09, "CCSD(T) on a cluster": -0.21, "HSE06-D3(BJ)": -0.09, "rev-vdW-DF2": -0.05, "RPBE": -0.06, "ωB97M-V on a cluster": -0.16}, "agreement": "The slab's 3 methods with dispersion agree on the sign, and span 0.04 eV. RPBE, without dispersion, has the same sign as r²SCAN+rVV10.", "zero_point_term_to_add_eV": {"r²SCAN+rVV10": -0.01}}, {"quantity": "reaction energy before anything leaves", "definition": "The energy of the path's end less that of the reactants apart.", "eV": {"r²SCAN+rVV10": -0.39, "CCSD(T) on a cluster": -0.45, "HSE06-D3(BJ)": -0.34, "rev-vdW-DF2": -0.31, "RPBE": 0.07, "ωB97M-V on a cluster": -0.41}, "agreement": "The slab's 3 methods with dispersion agree on the sign, and span 0.08 eV, or 21% of r²SCAN+rVV10's value. RPBE, without dispersion, has the opposite sign to r²SCAN+rVV10.", "zero_point_term_to_add_eV": {"r²SCAN+rVV10": 0.01}}, {"quantity": "desorption energy of what leaves", "definition": "The energy of the products apart less that of the path's end. It includes the surface's relaxation afterwards, and no barrier to it was searched for.", "eV": {"r²SCAN+rVV10": 0.31, "CCSD(T) on a cluster": 0.24, "HSE06-D3(BJ)": 0.25, "rev-vdW-DF2": 0.26, "RPBE": -0.13, "ωB97M-V on a cluster": 0.25}, "agreement": "The slab's 3 methods with dispersion agree on the sign, and span 0.06 eV, or 19% of r²SCAN+rVV10's value. RPBE, without dispersion, has the opposite sign to r²SCAN+rVV10.", "zero_point_term_to_add_eV": {"r²SCAN+rVV10": -0.02}}], "rate_constants": {"about": "log₁₀ of rates in s⁻¹ over one saddle at one site, by harmonic transition-state theory. Each takes its method's energies, and r²SCAN+rVV10's quantum vibrations of the atoms that the zero-point terms cover, with those under 50 cm⁻¹ raised to that. The spread is that of the methods with dispersion. It isn't the whole error, since tunnelling, other paths, anharmonic motion and the other atoms' entropy are left out. None is given where a barrier is too low for the theory, or from a molecule that the method binds by under 3kT. They haven't been checked against measurements, and aren't rates of growth or etching.", "tables": [{"of": "From the gas over the saddle. It's for a free site and an ideal gas at 1 Torr, and holds while adsorbed molecules mostly desorb again. None is given where they would mostly fill the site.", "rates": [{"celsius": 25, "log10_per_second": {"r²SCAN+rVV10": -1.3, "CCSD(T) on a cluster": -5.1, "HSE06-D3(BJ)": -3.1, "rev-vdW-DF2": -0.6, "RPBE": -7.4, "ωB97M-V on a cluster": -4.7}, "spread_in_decades": 4.5}, {"celsius": 250, "log10_per_second": {"r²SCAN+rVV10": 0.1, "CCSD(T) on a cluster": -2.1, "HSE06-D3(BJ)": -1.0, "rev-vdW-DF2": 0.5, "RPBE": -3.4, "ωB97M-V on a cluster": -1.9}, "spread_in_decades": 2.6}, {"celsius": 600, "log10_per_second": {"r²SCAN+rVV10": 1.0, "CCSD(T) on a cluster": -0.3, "HSE06-D3(BJ)": 0.4, "rev-vdW-DF2": 1.3, "RPBE": -1.0, "ωB97M-V on a cluster": -0.1}, "spread_in_decades": 1.6}]}, {"of": "From the path's start over the saddle. The molecule can desorb instead, so this doesn't rank gases by how readily they react.", "rates": [{"celsius": 25, "log10_per_second": {"r²SCAN+rVV10": 4.8, "CCSD(T) on a cluster": 2.4, "HSE06-D3(BJ)": 4.2, "rev-vdW-DF2": 6.6, "RPBE": null, "ωB97M-V on a cluster": 2.8}, "spread_in_decades": 4.2}, {"celsius": 250, "log10_per_second": {"r²SCAN+rVV10": 7.7, "CCSD(T) on a cluster": 6.3, "HSE06-D3(BJ)": 7.4, "rev-vdW-DF2": 8.7, "RPBE": null, "ωB97M-V on a cluster": 6.5}, "spread_in_decades": 2.4}, {"celsius": 600, "log10_per_second": {"r²SCAN+rVV10": 9.3, "CCSD(T) on a cluster": null, "HSE06-D3(BJ)": null, "rev-vdW-DF2": null, "RPBE": null, "ωB97M-V on a cluster": null}}]}, {"of": "Backwards from the path's end over the saddle. The molecule can desorb instead, so this doesn't rank gases by how readily they react.", "rates": [{"celsius": 25, "log10_per_second": {"r²SCAN+rVV10": 3.0, "CCSD(T) on a cluster": -1.7, "HSE06-D3(BJ)": 2.2, "rev-vdW-DF2": 5.2, "RPBE": null, "ωB97M-V on a cluster": -0.6}, "spread_in_decades": 6.9}, {"celsius": 250, "log10_per_second": {"r²SCAN+rVV10": 6.8, "CCSD(T) on a cluster": 4.1, "HSE06-D3(BJ)": 6.3, "rev-vdW-DF2": 8.1, "RPBE": null, "ωB97M-V on a cluster": 4.7}, "spread_in_decades": 4.0}, {"celsius": 600, "log10_per_second": {"r²SCAN+rVV10": 8.9, "CCSD(T) on a cluster": null, "HSE06-D3(BJ)": null, "rev-vdW-DF2": 9.6, "RPBE": null, "ωB97M-V on a cluster": null}}]}]}, "notes": ["A separate search over sites and conformers found no product of this equation alone that lies more than 0.05 eV below this path's.", "In the potential, 4 of the 22 paths that were found reached the product with no saddle."], "states": {"about": "All of these are r²SCAN+rVV10's, unless a key names another method. An atom's number is its place in the cell, and a bonded neighbour is any atom within about 1.3 times the sum of the covalent radii, which at a saddle can be a mere contact. Energies count from the surface before the step, with any arriving gas far away. An imaginary wavenumber is from DFT's curvature along a direction that the optimiser's model gave, so its size is roughly a lower limit. Stiff vibrations are the harmonic ones above 1300 cm⁻¹, of the atoms around the reacting bonds alone. An atom's moment is that within its Voronoi cell. A slab's gap and edges are those of the whole thin slab at its k-points, surface states and underside included, so they aren't the material's own. Where a molecule has no bound empty level, its LUMO is a state of its box. The dipole is the whole cell's, and is positive where its positive end is on top. Bader's charges are from VASP's smooth valence density, in basins that critic2 found, and in tests lay up to 0.23 e from those of our DFT code (about 6% of Si's, and 10% of H's). ", "in_order": [{"state": "the surface before the step", "is": "a minimum", "lengths_Å": {"C111–H114": 1.09}, "stiff_vibrations_per_cm": [1432, 1441, 3028, 3111, 3119], "bonded_neighbours_Å": {"C111": "H113 1.09, H112 1.09, H114 1.09, Si81 1.83", "H114": "C111 1.09"}, "bader_charges_e": {"C111": -0.71, "H114": 0.05}, "gap_eV": {"r²SCAN+rVV10": 6.63, "HSE06-D3(BJ)": 7.57}, "band_edges_from_the_vacuum_eV": {"r²SCAN+rVV10": {"highest_filled": -7.98, "lowest_empty": -1.35}, "HSE06-D3(BJ)": {"highest_filled": -8.83, "lowest_empty": -1.27}}, "dipole_e_Å": 0.15}, {"state": "the arriving gas", "is": "a molecule of CF₃", "bonded_neighbours_Å": {"C115": "F116 1.32, F117 1.32, F118 1.32"}, "bader_charges_e": {"C115": 1.97}, "moments_muB": {"molecule": 1.0, "C115": 0.73}, "homo_lumo_gap_eV": {"r²SCAN+rVV10": 3.85, "HSE06-D3(BJ)": 4.78}}, {"state": "the path's start", "is": "a minimum", "energy_eV": -0.28, "lengths_Å": {"C115–H114": 3.48, "C111–H114": 1.09}, "stiff_vibrations_per_cm": [1431, 1441, 3031, 3114, 3122], "bonded_neighbours_Å": {"C111": "H114 1.09, H113 1.09, H112 1.09, Si81 1.83", "H114": "C111 1.09", "C115": "F116 1.32, F117 1.32, F118 1.32"}, "bader_charges_e": {"C111": -0.75, "H114": 0.04, "C115": 1.97, "sum over the atoms from the gas": -0.01}, "moments_muB": {"cell": 1.0, "C115": 0.72}, "gap_eV": {"r²SCAN+rVV10": 3.76, "HSE06-D3(BJ)": 4.79}, "dipole_e_Å": 0.09}, {"state": "the saddle", "is": "a saddle", "energy_eV": 0.26, "lengths_Å": {"C115–H114": 1.39, "C111–H114": 1.31}, "angles_deg": {"C111–H114–C115": 171}, "imaginary_wavenumber_per_cm": 1489, "stiff_vibrations_per_cm": [1329, 1375, 1382, 3072, 3152], "bonded_neighbours_Å": {"C111": "H113 1.09, H112 1.09, H114 1.31, Si81 1.83", "H114": "C111 1.31, C115 1.39", "C115": "F117 1.33, F118 1.33, F116 1.33, H114 1.39"}, "bader_charges_e": {"C111": -0.86, "H114": 0.15, "C115": 1.87}, "moments_muB": {"cell": 1.0, "C115": 0.34, "C111": 0.33}, "gap_eV": {"r²SCAN+rVV10": 2.11, "HSE06-D3(BJ)": 3.06}, "dipole_e_Å": 0.03}, {"state": "the path's end", "is": "a minimum", "energy_eV": -0.39, "lengths_Å": {"C115–H114": 1.09, "C111–H114": 3.41}, "stiff_vibrations_per_cm": [1367, 1374, 1386, 3119, 3124, 3217], "bonded_neighbours_Å": {"C111": "H112 1.09, H113 1.09, Si81 1.82", "H114": "C115 1.09", "C115": "H114 1.09, F116 1.34, F117 1.34, F118 1.34"}, "bader_charges_e": {"C111": -0.82, "H114": 0.16, "C115": 1.83}, "moments_muB": {"cell": 1.0, "C111": 0.76}, "gap_eV": {"r²SCAN+rVV10": 3.2, "HSE06-D3(BJ)": 4.03}, "dipole_e_Å": -0.08}, {"state": "the surface after the step", "is": "a minimum", "stiff_vibrations_per_cm": [1386, 3118, 3216], "bonded_neighbours_Å": {"C111": "H112 1.09, H113 1.09, Si81 1.82"}, "bader_charges_e": {"C111": -0.81}, "moments_muB": {"cell": 1.0, "C111": 0.77}, "gap_eV": {"r²SCAN+rVV10": 3.23, "HSE06-D3(BJ)": 4.04}, "band_edges_from_the_vacuum_eV": {"r²SCAN+rVV10": {"highest_filled": -6.39, "lowest_empty": -3.16}, "HSE06-D3(BJ)": {"highest_filled": -6.93, "lowest_empty": -2.9}}, "dipole_e_Å": 0.15}, {"state": "the leaving gas", "is": "a molecule of CHF₃", "lengths_Å": {"C115–H114": 1.09}, "stiff_vibrations_per_cm": [1367, 1367, 3102], "bonded_neighbours_Å": {"H114": "C115 1.09", "C115": "H114 1.09, F117 1.34, F118 1.34, F116 1.34"}, "bader_charges_e": {"H114": 0.11, "C115": 1.89}, "homo_lumo_gap_eV": {"r²SCAN+rVV10": 9.8, "HSE06-D3(BJ)": 10.61}}]}, "structures": {"about": "Positions in Å of the reacting groups and the atoms that hold them, with the vacuum along +z. The minima and saddles are r²SCAN+rVV10's. The slab is periodic in its plane, so two bonded atoms may be printed a cell apart.", "the path's start": "Si81 5.07 12.30 12.83; C111 4.89 11.55 14.49; H112 4.67 12.31 15.24; H113 4.09 10.80 14.50; H114 5.82 11.04 14.79; C115 9.09 12.19 15.13; F116 8.50 13.21 15.71; F117 8.36 11.09 15.24; F118 10.30 11.99 15.63", "the saddle": "Si81 5.06 12.30 12.81; C111 4.91 11.54 14.47; H112 4.40 12.15 15.23; H113 4.59 10.50 14.51; H114 6.13 11.51 14.94; C115 7.34 11.57 15.62; F116 7.37 12.71 16.30; F117 7.43 10.54 16.46; F118 8.37 11.54 14.77", "the path's end": "Si81 5.08 12.30 12.83; C111 4.96 11.54 14.48; H112 5.24 12.07 15.38; H113 4.60 10.53 14.62; H114 8.34 11.86 14.17; C115 8.56 12.00 15.23; F116 8.14 13.21 15.63; F117 7.93 11.08 15.98; F118 9.87 11.91 15.47"}, "notes_on_the_results": {"doubts": ["One of the potential's lowest adsorbed complexes reacted as DFT relaxed it, by this step or another, so there may be a way with no barrier."]}, "run_times": ["relaxations with the learned potential PET-MAD and D3(BJ) (114 atoms): 119 s on 8 vCPUs (AMD EPYC).", "search for the step's paths with the learned potential PET-MAD and D3(BJ) (118 atoms): 4,657 s on 16 vCPUs (AMD EPYC).", "starts for a second search with the learned potential PET-MAD and D3(BJ) (118 atoms): 322 s on 8 vCPUs (AMD EPYC).", "searches for saddles and their ends with a learned potential, and not DFT (118 atoms): 24 s on one shared H100.", "single points on a second search's paths with the learned potential PET-MAD and D3(BJ) (118 atoms): 77 s on 4 vCPUs (AMD EPYC).", "search for the lowest product with the learned potential PET-MAD and D3(BJ) (118 atoms): 281 s on 16 vCPUs (AMD EPYC).", "first guesses at the step's saddles with the learned potential PET-MAD and D3(BJ) (118 atoms): 360 s on 16 vCPUs (AMD EPYC).", "relaxations with a learned potential, and not DFT (113 atoms): 12 s on one shared H100.", "checks of the proposed structures with the learned potential PET-MAD and D3(BJ) (118 atoms): 65 s on 8 vCPUs (AMD EPYC).", "single points of a molecule or a capped cluster in HSE06-D3(BJ), ωB97M-V, r²SCAN+rVV10, in a triple-zeta basis, in PySCF, 7 runs (4 to 12 atoms): 25 to 169 s each on 8 vCPUs (AMD EPYC, Intel Xeon).", "CCSD(T) of a molecule or a capped cluster in a triple-zeta basis, with MP2 in a quadruple-zeta one, in PySCF, 4 runs (4 to 8 atoms): 16 to 70 s each on 8 vCPUs (AMD EPYC, Intel Xeon).", "CCSD(T) of a molecule or a capped cluster in a triple-zeta basis, with MP2 in a quadruple-zeta one, in PySCF, 3 runs (12 atoms): 573 to 628 s each on 16 vCPUs (Intel Xeon)."]}